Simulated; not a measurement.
{"formula": "Ba2In2O5", "space_group": "Ima2", "property": "effective masses", "method": {"name": "r²SCAN without spin–orbit coupling or phonons, as the bare bands' conductivity masses, averaged over each edge's carriers at 300 K", "program": "The DFT code and BoltzTraP2 26.3.1", "known_error": "In our tests against HSE06 with spin–orbit coupling, r²SCAN's mean masses were 8% off for the electrons of 12 semiconductors and 13% off for the holes of nine, which were mostly too light."}, "notes": ["A carrier's mass is the harmonic mean over directions.", "The distance to the next band is the least at one k-point, among the states within 0.1 eV of the edge.", "Values are capped at 50 mₑ. A heavier mass is only rough, and the interpolation's noise can make it far too light.", "Coordinates of k are in the reciprocal axes of the conventional cell.", "The remaining notes are on the crystal's structure and ground state.", "The gap of an oxide of Zn, Cd, In or tetravalent Sn in r²SCAN is often half the real one."], "caution": "The crystal's structure or ground state is in some doubt; see the notes after the results.", "structure": {"cell": {"a": 16.709, "b": 6.135, "c": 5.983}, "sites": [["Ba", "8c", 0.1089, 0.0152, 0], ["In", "4a", 0, 0, 0.4952], ["In", "4b", 0.25, 0.5632, 0.0263], ["O", "4b", 0.25, 0.6332, 0.3686], ["O", "8c", 0.008, 0.7459, 0.2488], ["O", "8c", 0.1371, 0.0537, 0.4741]], "relaxed_in": "r²SCAN", "starting_structure": "a calculated one from the Materials Project"}, "values": {"electron_mass_mₑ": 0.29, "electron_masses_by_direction_mₑ": {"along a": 0.26, "along b": 0.3, "along c": 0.31}, "electron_density_of_states_mass_mₑ": 0.28, "effective_density_of_conduction_states_at_300_K_per_cm3": 3.8e+18, "conduction_bottom_at": "Γ", "distance_to_the_next_conduction_band_eV": 2.38, "hole_mass_mₑ": 0.75, "hole_masses_by_direction_mₑ": {"along c": 0.43, "along b": 0.59, "along a": "over 50"}, "hole_density_of_states_mass_mₑ": 1.9, "effective_density_of_valence_states_at_300_K_per_cm3": 6.3e+19, "valence_top_at": "zone-boundary point k = (1, 0, 0)", "distance_to_the_next_valence_band_eV": 0.5}, "ground_state": {"method": "r²SCAN", "program": "dft", "energy_above_hull_meV_per_atom": 1, "magnetic_order": "none"}, "notes_on_the_results": {"notes": ["The valence band comes within 0.02 eV of its top at Γ too.", "Holes, whose edge lies at the zone-boundary point k = (1, 0, 0): 0.43 mₑ along c, 0.59 along b and 30000 along a, with a harmonic mean of 0.75. Their band comes within 0.02 eV of that edge at Γ, where the gap counts as direct. Their density-of-states mass, with all bands and valleys, is 1.85 mₑ. At the edge's own wavevector, the next band lies 0.57 eV lower. Among the states within 0.1 eV of the edge, that vertical distance falls to about 0.50 eV.", "The remaining notes are on the crystal's structure and ground state.", "Learned potentials relaxed some other structures of this formula and put them higher, and DFT didn't calculate them, so one may still be lower."]}, "run_times": {"this_property": ["r²SCAN single point with band energies, 6 runs (18 atoms, 32 k-points): from 16 s (bands at 40 k-points) to 63 s (bands at 320 k-points) on 16 vCPUs (AMD EPYC), summing to 4.1 min.", "r²SCAN single point with band energies (18 atoms, 32 k-points, bands at 1 k-point): 47 s on 4 vCPUs (Intel Xeon).", "BoltzTraP2, band interpolation and Boltzmann transport (18 atoms, 2 bands, 471 irreducible k-points): 10 s on 4 vCPUs (Intel Xeon).", "Together these used 69 vCPU-minutes."]}}